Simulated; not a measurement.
{"formula": "Pd2AuSn2", "space_group": "P3m1", "property": "relaxed structure and formation energy", "method": {"name": "r²SCAN", "program": "dft", "known_error": "On alloys and other crystals with few anions or none in our tests, it missed measured formation enthalpies by 0.05 eV per atom and volumes by 1.5% on average. Its competing phases and elements may have used any of our builds. Put on one zero, their energies agreed within 0.13 meV per atom in nine of ten, but about one magnetic run in fifty ended in another state."}, "notes": ["A learned potential took the relaxation's first steps, and DFT finished it. No distortion of lower symmetry was looked for, except any that an order of spins or orbitals brings, so the crystal may be unstable against one.", "The values with spin–orbit coupling rest on a further run, with no atom moved. All the others leave it out.", "The hull is built from a list of measured and predicted phases of these elements, in the same method. Most of those were relaxed by a learned potential and then loosely by DFT, which in a few left the potential's cell as it was.", "In our tests the cohesive energies of 22 transition metals missed by 0.4 eV per atom on average, and a compound carries its elements' errors in proportion.", "The states at the Fermi level are averaged over about 0.1 eV.", "A label such as Pd1 counts that element's sites, in the structure's order.", "The formation energy is relative to fcc Pd (ferromagnetic in r²SCAN, unlike the real metal; the moments lower that metal by about 10 meV per Pd atom), fcc Au and grey Sn.", "The relaxed crystal is itself among the listed phases, one from the Materials Project.", "r²SCAN puts grey tin, the reference for Sn, about 0.1 eV per atom too far below white tin, the metal (against the real difference in Mehl et al., arXiv:2010.07168). So a metal's formation energy can be about 0.1 eV too high for each Sn atom, as our fit to measured intermetallics also finds, with a wide scatter. That changes its energy above the hull only where elemental Sn is a competing phase."], "values": {"formation_energy_eV_per_atom": -0.358, "energy_above_hull_meV_per_atom": 45, "cohesive_energy_eV_per_atom": 3.99, "band_gap_eV": 0.0, "states_at_fermi_level_per_eV_per_atom": 0.33, "unenhanced_sommerfeld_coefficient_mJ_per_K2_per_mol_of_atoms": 0.79, "density_g_per_cm3": 11.02, "volume_Å3_per_atom": 19.51, "magnetic_order": "none", "formation_energy_with_spin_orbit_eV_per_atom": -0.352, "band_gap_with_spin_orbit_eV": 0.0, "states_at_fermi_level_with_spin_orbit_per_eV_per_atom": 0.34, "dimensions_of_bonding": 3, "is_polar": true, "nearest_neighbours_Å": {"Pd–Sn": 2.62, "Pd–Au": 2.75}, "neighbours": {"Pd1": "2 Au at 2.75 and 2.90 Å, 6 Sn (3 at 2.77 and 3 at 2.92 Å) and 3 Pd at 2.98 Å", "Pd2": "5 Sn (3 at 2.62, 1 at 2.77 and 1 at 2.89 Å), 3 Au at 2.93 Å and 3 Pd at 2.98 Å", "Au": "5 Pd (1 at 2.75, 1 at 2.90 and 3 at 2.93 Å) and 6 Sn (3 at 2.92 and 3 at 3.19 Å)", "Sn1": "5 Pd (1 at 2.77, 1 at 2.89 and 3 at 2.92 Å) and 3 Au at 2.92 Å", "Sn2": "6 Pd (3 at 2.62 and 3 at 2.77 Å) and 3 Au at 3.19 Å"}, "shortest_distances_of_other_pairs_Å": {"Sn–Sn": 3.53}, "lowest_mixture_of_other_formulas": [{"formula": "PdSn", "space_group": "Pnma", "share_of_atoms": 0.8, "formation_energy_eV_per_atom": -0.503, "structure_is_from": "the Materials Project"}, {"formula": "Au", "share_of_atoms": 0.2}], "energy_above_that_mixture_meV_per_atom": 45}, "structure": {"cell": {"a": 4.462, "c": 5.658}, "sites": [["Pd", "1a", 0, 0, 0], ["Pd", "1b", "1/3", "2/3", 0.2664], ["Au", "1a", 0, 0, 0.5133], ["Sn", "1b", "1/3", "2/3", 0.7555], ["Sn", "1c", "2/3", "1/3", 0.1817]], "relaxed_in": "r²SCAN", "before_relaxation": {"source": "a calculated one from the Materials Project", "space_group": "P3m1", "cell": {"a": 4.536, "c": 5.697}, "sites": [["Pd", "1a", 0, 0, 0], ["Pd", "1b", "1/3", "2/3", 0.2645], ["Au", "1a", 0, 0, 0.5108], ["Sn", "1b", "1/3", "2/3", 0.7561], ["Sn", "1c", "2/3", "1/3", 0.1797]]}}, "notes_on_the_results": {"notes": ["Another structure of this formula, one from Alexandria in space group C2/c, lies 6 meV per atom below the crystal. That structure has a formation energy of −0.364 eV per atom and 19.7 Å³ per atom, and is listed with 10 atoms in its primitive cell. On its own mesh of k-points, that structure's gap is zero in r²SCAN.", "No lower state came from starting with parallel spins."]}, "run_times": {"relaxation_and_ground_state": ["The learned potential PET-MAD, first guess at the structure, which DFT may not use (5 atoms): 12 s on 4 vCPUs (Intel Xeon).", "r²SCAN single point, 5 runs (5 atoms): from 8 s (448 k-points, spin-polarised, light settings) to 13 s (100 k-points, spin-polarised) on 4 vCPUs, summing to 51 s.", "r²SCAN relaxation (5 atoms, 448 k-points, 5 steps): 10 s on 4 vCPUs (AMD EPYC 9R45).", "r²SCAN single point with band energies (5 atoms, 525 k-points, bands at 231 k-points): 37 s on 4 vCPUs (Intel Xeon 6975P-C).", "r²SCAN single point with density of states (5 atoms, 240 k-points, 1,920-point k-mesh for the density of states): 8 s on 4 vCPUs (AMD EPYC 9R45).", "r²SCAN+SOC single point with density of states (5 atoms, 240 k-points, 1,920-point k-mesh for the density of states): 45 s on 4 vCPUs (Intel Xeon 6975P-C).", "Together these used 11 vCPU-minutes."]}}